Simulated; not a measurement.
{"material": "amorphous Al₅₂Hf₃₂Si₁₆ oxynitride with 10% N", "family": "amorphous high-κ oxides", "design": {"base": "Al", "second": "Hf", "second_percent": 32, "third": "Si", "third_percent": 16, "fourth": null, "fourth_percent": 0, "nitrogen": 10}, "nominal_atomic_percent": {"Al": 19.57, "Hf": 12.04, "N": 6.24, "O": 56.13, "Si": 6.02}, "method": "One cell of this glass, which learned potentials quenched from the melt and DFT then relaxed. One cell's values scatter about the glass's. Springs kept the hot anions from pairing. So fast a quench leaves more disorder than a real glass has, and the composition may really crystallise or unmix. VASP then calculated the cells in r²SCAN+rVV10 at one k-point, without spin. A cell counts as relaxed if no force is over 0.15 eV/Å. A learned potential proposes how the ions follow a strain or a field, and directions in which it slides are pinned. That can leave one cell's modulus a fifth too high. The moduli are Voigt's averages, an upper bound. Neighbours are counted within 1.32 times the cation's usual distance to its three nearest anions, and their means are over the cations. The mean bond length averages each kind of bond's median. The formation energy is from the elements' crystals and molecules, whose runs had their own cutoff and k-meshes, with no correction. The electrons' responses are plain r²SCAN's. The spectrum is of independent electrons on a finer mesh, with the empty bands raised by HSE06's shift. Tauc's line is fitted where α is 30,000 to 200,000 per cm, and no gap is given where it ends well below the cells' lowest transitions. The index is at 633 nm, from ε∞ in a finite field, with that spectrum's dispersion.", "check_against_measurements": {"summary": "Against measurements on dense films and bulk glasses of oxides and oxynitrides, this method's mean error, and its root-mean-square error in a change, were: density 1% low and 5% (45 cases); Young's modulus 18% low and 21% (29 cases); index 1% high and 3% (34 cases); dielectric constant κ 3% low and 37% (76 cases); Tauc gap 13% low and 23% (31 cases, and 1 with no value). Over amorphous materials of all sorts, they were 1% high and 2% for 50 bond lengths, and 1% high and 13% for 53 coordination numbers. No formation energy or thermal conductivity was compared.", "properties": {"density": {"bar": "met", "least_change_taken_as_resolved": "12%"}, "Young's modulus": {"bar": "missed, with an error in a change of 21% (23% among films), against a bar of 11% and 64% for predicting no change", "least_change_taken_as_resolved": "26%"}, "refractive index": {"bar": "missed, with an error in a change of 4.1% among films, against a bar of 3.5% and 19% for predicting no change", "least_change_taken_as_resolved": "7%"}, "dielectric constant κ": {"bar": "missed, with an error in a change of 37% (45% among films), against a bar of 15% and 90% for predicting no change", "least_change_taken_as_resolved": "57%"}, "Tauc gap": {"bar": "missed, with an error in a change of 23%, against a bar of 9% and 39% for predicting no change", "least_change_taken_as_resolved": "26%"}, "mean bond length": {"bar": "missed, with an error in a change of 2.7% among films, against a bar of 2% and 22% for predicting no change", "least_change_taken_as_resolved": "4%"}, "mean coordination number": {"bar": "missed, with an error in a change of 13% (15% among films), against a bar of 10% and 69% for predicting no change", "least_change_taken_as_resolved": "17%"}}}, "atoms_in_the_cell": {"Al": 20, "Hf": 12, "N": 6, "O": 57, "Si": 6}, "density_g_per_cm3": 4.993, "youngs_modulus_gpa": 132.933, "mean_coordination": 4.816, "mean_bond_length_angstrom": 1.899, "formation_energy_ev_per_atom": -3.092, "static_dielectric_constant": 9.498, "refractive_index": 1.798, "tauc_gap_ev": 5.229, "bulk_modulus_gpa": 103.965, "shear_modulus_gpa": 51.649, "electronic_dielectric_constant": 3.16, "hse06_gap_between_levels_at_gamma_ev": 5.041, "failures": [], "structure_from_the_learned_potential": {"cubic_cell_side_angstrom": 10.874, "positions_angstrom": {"Al": [[4.551, 10.675, 4.348], [3.17, 0.999, 6.915], [10.505, 10.535, 3.883], [6.277, 1.302, 6.196], [1.259, 6.721, 8.868], [6.52, 6.88, 6.566], [3.324, 2.533, 3.694], [1.535, 8.27, 3.337], [5.586, 9.831, 7.123], [9.483, 5.96, 6.983], [9.818, 7.453, 4.21], [8.268, 3.564, 2.462], [0.401, 3.741, 0.729], [4.613, 2.973, 8.701], [10.116, 2.999, 7.285], [10.729, 6.359, 1.224], [7.788, 4.109, 5.415], [2.471, 6.633, 5.518], [5.137, 5.26, 4.375], [9.053, 1.231, 1.317]], "Hf": [[8.492, 4.859, 10.758], [2.879, 6.433, 0.658], [1.695, 0.804, 1.942], [0.634, 9.204, 10.444], [1.405, 1.291, 9.354], [8.71, 10.855, 8.931], [8.379, 8.515, 1.707], [6.153, 8.105, 9.691], [6.016, 6.164, 1.104], [8.349, 9.308, 5.868], [0.111, 4.526, 4.206], [0.676, 9.474, 6.64]], "N": [[2.927, 7.383, 2.531], [10.255, 8.998, 5.01], [4.649, 0.255, 6.192], [8.591, 4.266, 7.114], [1.069, 7.207, 0.031], [10.801, 3.026, 5.638]], "O": [[1.851, 8.243, 5.164], [2.175, 4.39, 0.45], [3.308, 2.463, 1.83], [7.64, 3.551, 9.589], [7.172, 10.787, 7.022], [7.079, 2.567, 5.384], [4.642, 9.066, 3.79], [0.639, 0.417, 5.167], [3.341, 1.779, 8.482], [8.239, 8.031, 3.686], [1.791, 0.078, 7.5], [6.512, 5.424, 5.493], [0.063, 7.322, 2.847], [1.432, 2.521, 3.566], [0.437, 2.694, 8.505], [5.579, 6.549, 3.083], [2.919, 6.081, 9.417], [1.16, 9.92, 2.916], [4.362, 4.965, 1.338], [6.21, 0.386, 4.182], [8.74, 0.115, 4.528], [9.429, 3.113, 1.16], [9.926, 9.191, 0.668], [4.281, 4.42, 7.815], [1.772, 5.3, 4.733], [10.463, 4.998, 10.629], [2.728, 6.585, 7.198], [4.609, 7.21, 0.014], [5.067, 9.388, 8.688], [0.993, 8.471, 8.456], [10.733, 10.849, 9.401], [7.775, 9.147, 9.356], [5.38, 6.743, 7.987], [8.748, 4.289, 3.932], [4.487, 3.739, 4.071], [4.144, 6.662, 4.925], [7.041, 6.169, 10.173], [7.972, 10.48, 2.139], [1.951, 10.605, 0.214], [9.654, 9.863, 7.293], [8.777, 1.864, 7.868], [10.042, 6.052, 5.257], [3.351, 0.724, 3.483], [6.154, 2.426, 7.817], [2.631, 2.139, 5.673], [8.472, 0.868, 10.62], [7.201, 4.534, 1.488], [6.282, 8.563, 6.088], [6.628, 8.182, 0.916], [7.816, 1.907, 2.63], [10.824, 5.977, 8.018], [10.457, 0.796, 2.388], [0.996, 2.086, 0.385], [8.96, 6.573, 1.186], [4.498, 3.131, 10.408], [0.274, 4.82, 2.183], [8.259, 7.247, 6.828]], "Si": [[3.61, 3.623, 0.754], [3.906, 5.933, 8.116], [7.6, 0.512, 3.431], [4.294, 7.567, 3.482], [7.683, 3.088, 8.078], [1.095, 1.981, 5.129]]}}, "structure_relaxed_by_dft": {"cubic_cell_side_angstrom": 10.855, "positions_angstrom": {"Al": [[4.548, 10.654, 4.339], [3.163, 1.007, 6.902], [10.48, 10.519, 3.875], [6.27, 1.291, 6.154], [1.295, 6.709, 8.848], [6.513, 6.865, 6.558], [3.308, 2.522, 3.697], [1.511, 8.257, 3.344], [5.567, 9.81, 7.122], [9.48, 5.957, 6.972], [9.79, 7.425, 4.203], [8.243, 3.564, 2.444], [0.395, 3.739, 0.696], [4.623, 2.958, 8.687], [10.106, 3.011, 7.291], [10.695, 6.345, 1.2], [7.796, 4.107, 5.4], [2.457, 6.617, 5.523], [5.128, 5.243, 4.386], [9.037, 1.232, 1.305]], "Hf": [[8.459, 4.851, 10.726], [2.868, 6.429, 0.674], [1.69, 0.811, 1.94], [0.646, 9.192, 10.411], [1.411, 1.282, 9.34], [8.697, 10.827, 8.887], [8.378, 8.501, 1.721], [6.119, 8.101, 9.695], [6.003, 6.167, 1.116], [8.321, 9.278, 5.85], [0.111, 4.512, 4.175], [0.679, 9.464, 6.624]], "N": [[2.92, 7.375, 2.561], [10.244, 8.976, 4.985], [4.636, 0.25, 6.179], [8.58, 4.267, 7.111], [1.064, 7.182, 0.009], [10.772, 3.032, 5.632]], "O": [[1.848, 8.232, 5.174], [2.166, 4.377, 0.435], [3.294, 2.464, 1.832], [7.598, 3.54, 9.561], [7.157, 10.765, 7.001], [7.097, 2.561, 5.372], [4.694, 9.042, 3.806], [0.63, 0.41, 5.168], [3.332, 1.785, 8.468], [8.208, 8.02, 3.707], [1.779, 0.097, 7.482], [6.51, 5.408, 5.492], [0.043, 7.31, 2.827], [1.409, 2.516, 3.553], [0.434, 2.701, 8.518], [5.569, 6.524, 3.096], [2.956, 6.067, 9.425], [1.153, 9.907, 2.91], [4.352, 4.966, 1.335], [6.202, 0.409, 4.196], [8.732, 0.119, 4.528], [9.4, 3.119, 1.139], [9.917, 9.167, 0.661], [4.286, 4.399, 7.79], [1.767, 5.298, 4.71], [10.428, 4.997, 10.588], [2.707, 6.554, 7.207], [4.591, 7.239, 0.059], [5.022, 9.373, 8.68], [1.032, 8.459, 8.438], [10.719, 10.82, 9.364], [7.753, 9.118, 9.304], [5.373, 6.732, 7.974], [8.745, 4.288, 3.911], [4.48, 3.722, 4.074], [4.139, 6.647, 4.949], [7.001, 6.165, 10.152], [7.965, 10.463, 2.147], [1.955, 10.595, 0.202], [9.639, 9.805, 7.276], [8.77, 1.86, 7.848], [10.027, 6.028, 5.248], [3.343, 0.711, 3.471], [6.14, 2.402, 7.785], [2.629, 2.134, 5.641], [8.469, 0.85, 10.589], [7.171, 4.525, 1.48], [6.265, 8.543, 6.09], [6.63, 8.184, 0.923], [7.803, 1.91, 2.616], [10.837, 5.978, 7.986], [10.429, 0.803, 2.386], [0.98, 2.081, 0.39], [8.917, 6.554, 1.185], [4.512, 3.134, 10.393], [0.276, 4.809, 2.157], [8.247, 7.228, 6.812]], "Si": [[3.604, 3.62, 0.749], [3.91, 5.911, 8.105], [7.593, 0.527, 3.435], [4.293, 7.554, 3.501], [7.662, 3.077, 8.049], [1.077, 1.977, 5.124]]}}, "run_times": ["melt and quench on the learned potential PET-MAD-S 1.6 (with VASP's single points, to correct its pressure), 6 runs (96 to 101 atoms): 3,184 to 3,463 s each on 4 vCPUs (Intel Xeon).", "r²SCAN+rVV10 relaxation in VASP, 6 runs (96 to 101 atoms): 200 to 628 s each on 16 vCPUs (AMD EPYC, Intel Xeon).", "r²SCAN response to a field in VASP, 4 runs (98 to 101 atoms): 1,032 to 1,999 s each on 16 vCPUs (AMD EPYC, Intel Xeon).", "r²SCAN+rVV10 force constants in VASP, 4 runs (98 to 101 atoms): 421 to 683 s each on 16 vCPUs (AMD EPYC, Intel Xeon).", "r²SCAN+rVV10 elastic constants in VASP, 6 runs (96 to 101 atoms): 675 to 1,085 s each on 16 vCPUs (AMD EPYC, Intel Xeon).", "HSE06 levels in VASP, 4 runs (98 to 101 atoms): 110 to 187 s each on 16 vCPUs (AMD EPYC, Intel Xeon).", "r²SCAN optical spectrum in VASP, 4 runs (98 to 101 atoms): 332 to 630 s each on 16 vCPUs (AMD EPYC, Intel Xeon)."]}